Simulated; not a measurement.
{"formula": "Cr2Ir3Zn", "space_group": "P4/mmm", "property": "magnetic ground state among collinear orders", "method": {"name": "r²SCAN", "program": "dft", "known_error": "On metals of V to Ni other than oxides and halides in our tests, it told rightly whether a magnet has a net moment or is an antiferromagnet in 82 of 96, made strong magnets' net moments 14% too large on average, and gave moments to 13 of 22 that have no magnetic order. Its competing phases and elements may have used any of our builds. Put on one zero, their energies agreed within 0.13 meV per atom in nine of ten, but about one magnetic run in fifty ended in another state."}, "notes": ["The moments are spins alone, and a site's is that within a sphere whose radius is about 0.4 of its atom's shortest bond.", "The values with spin–orbit coupling rest on a further run, with no atom moved and the spins started along c. All the others leave it out.", "r²SCAN puts the magnetic metals Cr, Fe and Co too low in energy beside many of their compounds, so one that has been made can seem unstable, most of all where that element is among its competing phases.", "Plain r²SCAN's moments in the antiferromagnetic metals that we tested were about right where the measured ones are large, but 1 to 2 μB too high where those are about 2 μB or less. Plain r²SCAN also gives moments, small or large, to many metals that have no magnetic order."], "caution": "Some of these results are doubtful; see the notes after them.", "structure": {"cell": {"a": 2.754, "c": 10.744}, "sites": [["Cr", "2g", 0, 0, 0.1701], ["Ir", "1c", 0.5, 0.5, 0], ["Ir", "2h", 0.5, 0.5, 0.3301], ["Zn", "1b", 0, 0, 0.5]], "relaxed_in": "r²SCAN", "starting_structure": "a calculated one from the Alexandria database"}, "values": {"magnetic_order": "antiferromagnetic", "kind_of_order_is_decided_in_this_method": true, "net_moment_μB_per_formula_unit": 0.0, "site_moments_μB": {"Cr": [2.42, -2.42]}, "with_spin_orbit": {"sizes_of_spin_moments_μB": {"Cr": 2.42}}, "without_it_on_the_same_k_points": {"sizes_of_spin_moments_μB": {"Cr": 2.42}}, "list_of_orders": [{"order": "the ground state's order (spins opposed in all of the Cr–Cr pairs at 2.78 Å, none at 3.59 Å and all at 6.99 Å)", "energy_meV_per_magnetic_atom": -192}, {"order": "spins opposed in all of the Cr–Cr pairs at 2.78 Å, all at 3.59 Å and all at 6.99 Å", "energy_meV_per_magnetic_atom": -186}, {"order": "spins opposed in all of the Cr–Cr pairs at 2.78 Å, none at 3.59 Å and none at 6.99 Å", "energy_meV_per_magnetic_atom": -160}, {"order": "spins opposed in half of the Cr–Cr pairs at 2.78 Å, all at 3.59 Å and all at 6.99 Å", "energy_meV_per_magnetic_atom": -143}, {"order": "parallel spins", "energy_meV_per_magnetic_atom": 0}]}, "ground_state": {"method": "r²SCAN", "program": "dft", "energy_above_hull_meV_per_atom": 18}, "notes_on_the_results": {"notes": ["By their coarse meshes of k-points, the list's energies can be several meV off.", "Spins are opposed in all of the Cr–Cr pairs at 2.75 Å and in none at 3.65 Å.", "This is the lowest state found from 14 collinear starts. The list's distances and energies, per Cr, are from rougher runs with fewer k-points, on the structure relaxed from parallel spins. With the two compared states relaxed and with the full k-points, this state lies 207 meV per Cr below parallel spins. The list leaves out further states, from −138 up."]}}